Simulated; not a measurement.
{"formula": "CuInVO5", "space_group": "P2_1/c", "property": "electric field gradients and quadrupole couplings", "method": {"name": "r²SCAN+U (U = 3 eV on Cu and 1 eV on V)", "program": "dft", "known_error": "In our tests on 74 crystals, none a known magnet or with a U, 83 quadrupole couplings lay typically 10% from the measured ones, but small ones can be far off, and in four salts with nearly degenerate d orbitals Fe's Mössbauer splittings were mostly 1.6 to 3 times too large."}, "notes": ["The gradients are for atoms at rest. Vzz is the tensor's principal value of largest size. A coupling is the size of eQVzz/h, for the isotope's tabulated quadrupole moment Q (Stone, IAEA, INDC(NDS)-0833, 2021). A site's number counts its element's sites in the structure's order.", "Spin–orbit coupling is left out, which can move the gradients at and beside In. In our tests it moved some heavy elements' by next to nothing, and Bi's in Bi₂Se₃ by over half.", "The gradients are those of the magnetic state, whose order, uneven filling of the orbitals or slight distortion can give a site a gradient or an asymmetry that the structure's symmetry forbids. Where it makes a site's atoms differ, the largest is given. An NQR line leaves out the hyperfine field of that order, which would split it.", "The remaining notes are on the crystal's structure and ground state.", "In our tests on ten oxides and oxychlorides of divalent Cu, the gap in r²SCAN with a U missed measured ones by 0.4 eV on average, and was from 1.0 too narrow to 0.4 too wide.", "r²SCAN+U can choose the wrong magnetic order, or give one to a crystal that really has none."], "caution": "Some of these results are doubtful; see the notes after them.", "structure": {"cell": {"a": 8.784, "b": 6.17, "c": 15.304, "beta": 106.5}, "sites": [["Cu", "4e", 0.0672, 0.1445, 0.4337], ["Cu", "4e", 0.2865, 0.1129, 0.8364], ["In", "4e", 0.2972, 0.612, 0.8486], ["In", "4e", 0.3755, 0.1204, 0.0451], ["V", "4e", 0.0696, 0.1488, 0.1479], ["V", "4e", 0.3232, 0.6251, 0.1461], ["O", "4e", 0.0281, 0.0788, 0.8504], ["O", "4e", 0.0558, 0.6321, 0.8565], ["O", "4e", 0.1389, 0.1531, 0.0528], ["O", "4e", 0.1497, 0.6146, 0.0628], ["O", "4e", 0.2312, 0.1495, 0.2473], ["O", "4e", 0.2803, 0.6246, 0.2506], ["O", "4e", 0.2862, 0.1678, 0.43], ["O", "4e", 0.3715, 0.6055, 0.4335], ["O", "4e", 0.4179, 0.6409, 0.6407], ["O", "4e", 0.4467, 0.0903, 0.634]], "relaxed_in": "r²SCAN+U (U = 3 eV on Cu and 1 eV on V)", "starting_structure": "a calculated one from the Materials Project"}, "values": {"sites": {"Cu1": {"Vzz_1e21_V_per_m2": 20.0, "asymmetry": 0.55, "Vzz_axis": "towards a neighbouring O", "isotope": "63Cu", "quadrupole_coupling_size_MHz": 106, "highest_NQR_line_MHz": 55.7}, "Cu2": {"Vzz_1e21_V_per_m2": -16.0, "asymmetry": 0.09, "Vzz_axis": "at 88° to its shortest bond (to O)", "isotope": "63Cu", "quadrupole_coupling_size_MHz": 85.0, "highest_NQR_line_MHz": 42.6}, "In1": {"Vzz_1e21_V_per_m2": -7.28, "asymmetry": 0.43, "isotope": "115In", "quadrupole_coupling_size_MHz": 136, "highest_NQR_line_MHz": 22.3}, "In2": {"Vzz_1e21_V_per_m2": -6.83, "asymmetry": 0.71, "isotope": "115In", "quadrupole_coupling_size_MHz": 127, "highest_NQR_line_MHz": 20.3}, "V1": {"Vzz_1e21_V_per_m2": -1.11, "asymmetry": 0.39, "isotope": "51V", "quadrupole_coupling_size_MHz": 1.39, "highest_NQR_line_MHz": 0.294}, "V2": {"Vzz_1e21_V_per_m2": 1.43, "asymmetry": 0.96, "isotope": "51V", "quadrupole_coupling_size_MHz": 1.8, "highest_NQR_line_MHz": 0.347}, "O1": {"Vzz_1e21_V_per_m2": 1.88, "asymmetry": 0.78, "isotope": "17O", "quadrupole_coupling_size_MHz": 1.17, "highest_NQR_line_MHz": 0.32}, "O2": {"Vzz_1e21_V_per_m2": -3.95, "asymmetry": 0.5, "isotope": "17O", "quadrupole_coupling_size_MHz": 2.44, "highest_NQR_line_MHz": 0.702}, "O3": {"Vzz_1e21_V_per_m2": -5.15, "asymmetry": 0.44, "isotope": "17O", "quadrupole_coupling_size_MHz": 3.19, "highest_NQR_line_MHz": 0.923}, "O4": {"Vzz_1e21_V_per_m2": 3.91, "asymmetry": 0.77, "isotope": "17O", "quadrupole_coupling_size_MHz": 2.42, "highest_NQR_line_MHz": 0.665}, "O5": {"Vzz_1e21_V_per_m2": -4.49, "asymmetry": 0.39, "isotope": "17O", "quadrupole_coupling_size_MHz": 2.78, "highest_NQR_line_MHz": 0.81}, "O6": {"Vzz_1e21_V_per_m2": -4.95, "asymmetry": 0.33, "isotope": "17O", "quadrupole_coupling_size_MHz": 3.06, "highest_NQR_line_MHz": 0.9}, "O7": {"Vzz_1e21_V_per_m2": -3.01, "asymmetry": 0.27, "isotope": "17O", "quadrupole_coupling_size_MHz": 1.86, "highest_NQR_line_MHz": 0.55}, "O8": {"Vzz_1e21_V_per_m2": -3.54, "asymmetry": 0.45, "isotope": "17O", "quadrupole_coupling_size_MHz": 2.19, "highest_NQR_line_MHz": 0.634}, "O9": {"Vzz_1e21_V_per_m2": 3.01, "asymmetry": 0.34, "isotope": "17O", "quadrupole_coupling_size_MHz": 1.86, "highest_NQR_line_MHz": 0.546}, "O10": {"Vzz_1e21_V_per_m2": -4.18, "asymmetry": 0.6, "isotope": "17O", "quadrupole_coupling_size_MHz": 2.59, "highest_NQR_line_MHz": 0.732}}}, "ground_state": {"method": "r²SCAN+U", "program": "dft", "energy_above_hull_meV_per_atom": 1, "magnetic_order": "antiferromagnetic"}, "notes_on_the_results": {"notes": ["By Löwdin's projections, Cu1's d orbitals hold 9.23 electrons, and dxy + dx²−y² − (dxz + dyz)/2 − dz² is +0.65, with z along the axis of Vzz; Cu2's d orbitals hold 9.26 electrons, and dxy + dx²−y² − (dxz + dyz)/2 − dz² is −0.65, with z along the axis of Vzz. These counts move charge from anions to cations, so they compare only between sites with like neighbours, and to about 0.03 electron. A positive imbalance makes Vzz more positive, but uneven p orbitals, which aren't counted, often outweigh it.", "Where the asymmetry is near 1, Vzz's sign and axis say little.", "The remaining notes are on the crystal's structure and ground state.", "The electrons with a U may settle in several states, and this is the lowest that a search found in this cell."]}, "run_times": {"this_property": ["r²SCAN+U single point with electric field gradients (64 atoms, 48 k-points, spin-polarised): 6.2 min on 16 vCPUs (AMD EPYC).", "r²SCAN+U single point (64 atoms, 48 k-points, spin-polarised): 7.4 min on 16 vCPUs (AMD EPYC).", "Together these used 3.6 vCPU-hours."]}}